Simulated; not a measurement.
{"formula": "SrCaNI", "space_group": "R3m", "property": "refractive index and optical absorption", "method": {"name": "r²SCAN+rVV10 by independent particles, moved to HSE06's gap, without excitons, local fields, phonons or spin–orbit coupling", "program": "dft", "known_error": "In our tests on 54 crystals with direct gaps over 1.2 eV, it missed the refractive index measured below the gap by 3% on average, while Abbe numbers were about a quarter too high, and absorption near the edge was often only half the measured."}, "notes": ["If p, d or f levels of I form a band edge, spin–orbit coupling mixes them, which can brighten a weak or forbidden transition, though not one that parity forbids.", "The onsets share the error of HSE06's gap. In our tests on 150 semiconductors to which it gave 1 to 4 eV, HSE06 missed the measured gap by 0.3 eV on average, and was up to about 1 eV too narrow in ionic ones.", "Coordinates of k are in the reciprocal axes of the conventional cell.", "The remaining notes are on the crystal's structure and ground state.", "The gap in r²SCAN+rVV10 is typically 20 to 30% too narrow, by our tests."], "structure": {"cell": {"a": 3.889, "c": 22.394}, "sites": [["Sr", "3a", 0, 0, 0], ["Ca", "3a", 0, 0, 0.4453], ["N", "3a", 0, 0, 0.7264], ["I", "3a", 0, 0, 0.2185]], "relaxed_in": "r²SCAN+rVV10", "starting_structure": "a calculated one from the Alexandria database"}, "values": {"refractive_index_at_long_wavelengths": 2.23, "electronic_permittivity": 4.96, "refractive_index_at_589_nm": 2.35, "refractive_index_at_589_nm_by_polarisation": {"across c": 2.33, "along c": 2.39}, "birefringence_at_long_wavelengths": 0.055, "birefringence_at_589_nm": 0.066, "abbe_number": 13, "onset_of_direct_absorption_at_1_per_μm_eV": 3.17, "onset_above_band_gap_eV": 0.05, "onset_of_direct_absorption_at_10_per_μm_eV": 3.7, "direct_absorption_at_589_nm_per_μm": 0, "efficiency_of_an_ideal_solar_cell_0.5_μm_thick_by_direct_absorption_percent": 2.9}, "ground_state": {"method": "r²SCAN+rVV10", "program": "dft", "energy_above_hull_meV_per_atom": 14, "magnetic_order": "none"}, "notes_on_the_results": {"notes": ["Every transition is moved up by 0.68 eV, which makes the least direct gap 3.15 eV, as in HSE06. The band gap in HSE06 is 3.12 eV, and without phonons nothing is absorbed between the two.", "The transition across r²SCAN+rVV10's least direct gap, at the zone-boundary point k = (0, 0.5, 1), is weak: its Kane energy 2|p|²/m is 0.69 eV, as a mean over polarisations (0.71 across c and 0.63 along c). That is summed over the 2 transitions within about 0.03 eV of the lowest. The first transition at that point whose mean Kane energy is 1 eV or more lies 0.83 eV higher.", "Up to 10 eV, the mean ε₂, smoothed by 0.1 eV, has peaks of 6.8 at 4.4 eV, 4.7 at 5.3 eV, 4.1 at 6.3 eV and 7.2 at 7.8 eV.", "Sunlight (AM1.5G) offers 1.3 mA/cm² above the band gap of 3.12 eV, of which a film 500 nm thick on a mirror, with no reflection at its front, absorbs 1.1. With only the radiative loss of a perfect absorber with that gap, a film's efficiency would be 2.9%."]}, "run_times": {"this_property": ["HSE06 single point with band energies (4 atoms, 100 k-points, bands at 3 k-points): 20 s on 16 vCPUs (Intel Xeon).", "r²SCAN+rVV10 single point with independent-particle optics (4 atoms, 196 k-points, 50 bands, k·p interpolation between the k-points): 30 s on 4 vCPUs (Intel Xeon).", "r²SCAN+rVV10 single point with independent-particle optics (4 atoms, 196 k-points, 1 k-point for the optics, 18 empty bands): 18 s on 4 vCPUs (Intel Xeon).", "Together these used 8.5 vCPU-minutes."]}}